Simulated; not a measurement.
{"formula": "La2CrC2", "space_group": "C2/m", "property": "altermagnetism and spin splitting", "method": {"name": "r²SCAN", "program": "dft", "known_error": "Its classing of a given order agreed with a second analysis for all 137 antiferromagnets in our tests, so it is as sure as the calculated order and structure."}, "notes": ["The remaining notes are on the crystal's structure and ground state.", "r²SCAN puts the magnetic metals Cr, Fe and Co too low in energy beside many of their compounds, so one that has been made can seem unstable, most of all where that element is among its competing phases.", "r²SCAN can give a metal moments that are too large, or that the real one lacks, and can choose the wrong order."], "caution": "The crystal's structure or ground state is in some doubt; see the notes after the results.", "structure": {"cell": {"a": 11.504, "b": 5.508, "c": 6.876, "beta": 121.48}, "sites": [["La", "4i", 0.0405, 0, 0.2941], ["La", "4i", 0.3135, 0, 0.8633], ["Cr", "4i", 0.3698, 0, 0.3701], ["C", "4i", 0.1935, 0, 0.129], ["C", "4i", 0.4946, 0, 0.7037]], "relaxed_in": "r²SCAN", "starting_structure": "a calculated one from the Alexandria database"}, "values": {"is_altermagnet": false, "largest_spin_moment_within_a_sphere_μB": 0.61}, "ground_state": {"method": "r²SCAN", "program": "dft", "energy_above_hull_meV_per_atom": 79, "magnetic_order": "antiferromagnetic", "kind_of_order_is_decided_in_this_method": false}, "notes_on_the_results": {"notes": ["In the calculated order, spins are parallel out to 4.85 Å, and opposed in all of the Cr–Cr pairs at 5.14 Å and in none at 5.51 Å. The real crystal's pattern can be another.", "It isn't an altermagnet, since a translation takes one spin's atoms to the other's, which makes the two spins' bands the same at every k-point. None of the orders that were searched is one.", "The remaining notes are on the crystal's structure and ground state.", "The magnetic order is undecided, since the lowest states are too close to rank with confidence."]}}